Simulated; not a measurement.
{"formula": "La3AuGeS7", "space_group": "P6_3", "property": "electronic permittivity and Born charges", "method": {"name": "HSE06 perturbation theory, with the ions held, on the structure from r²SCAN", "program": "dft", "known_error": "In our tests of HSE06 on 19 crystals without moments, the electronic permittivity was typically 2% from the measured one, and at worst 35% too low."}, "notes": ["The indices and the reflectance, at normal incidence, hold well below the gap and above the vibrations, and the polarisability is by Clausius and Mossotti's relation. A single permittivity is a mean over directions, and the single index and the reflectance follow from the mean electronic permittivity. The principal indices are listed lowest first, and the birefringence is their spread.", "Tensors have x along a and y in the plane of a and b, and a Born tensor is that of the atom at its site's listed position, with a row for each direction of the field. An element's sites are numbered in the structure's order.", "The structure's stability wasn't tested in HSE06.", "The values leave out spin–orbit coupling.", "The remaining notes are on the crystal's structure and ground state.", "The gap in r²SCAN is typically 20 to 30% too narrow, by our tests.", "With spin–orbit coupling a gap in r²SCAN is usually too narrow, so it needn't be nearer the real one than the gap without."], "values": {"electronic_permittivity": 6.56, "refractive_index": 2.56, "principal_refractive_indices": [2.547, 2.569, 2.569], "birefringence": 0.022, "reflectance_below_the_gap": 0.192, "electronic_polarisability_Å3_per_formula_unit": 43.5, "electronic_permittivity_tensor": [[6.6, 0, 0], [0, 6.6, 0], [0, 0, 6.49]], "born_charges_e": [{"site": "La", "mean": 4.15, "tensor": [[3.46, -0.2, -0.41], [-0.12, 5.02, -0.6], [-0.25, -0.09, 3.98]]}, {"site": "Au", "mean": 0.4, "tensor": [[0.41, -0.01, 0], [0.01, 0.41, 0], [0, 0, 0.38]]}, {"site": "Ge", "mean": 2.95, "tensor": [[2.79, 0.18, 0], [-0.18, 2.79, 0], [0, 0, 3.27]]}, {"site": "S1", "mean": -2.15, "tensor": [[-1.94, -0.02, 0], [0.02, -1.94, 0], [0, 0, -2.57]]}, {"site": "S2", "mean": -2.34, "tensor": [[-2.69, -0.14, -0.07], [-0.25, -1.74, 0.12], [0.03, 0.13, -2.59]]}, {"site": "S3", "mean": -2.21, "tensor": [[-2.58, 0.17, -0.12], [0.31, -2.3, 0.24], [-0.2, 0.17, -1.74]]}]}, "structure": {"cell": {"a": 10.455, "c": 5.931}, "sites": [["La", "6c", 0.1245, 0.358, 0], ["Au", "2a", 0, 0, 0.4753], ["Ge", "2b", "1/3", "2/3", 0.5855], ["S", "2b", "1/3", "2/3", 0.2163], ["S", "6c", 0.0913, 0.2642, 0.486], ["S", "6c", 0.1104, 0.5874, 0.7353]], "relaxed_in": "r²SCAN", "starting_structure": "a guess, made by putting other elements into another crystal's structure, and relaxing or resizing it with learned potentials"}, "ground_state": {"method": "r²SCAN", "program": "dft", "energy_above_hull_meV_per_atom": 0, "magnetic_order": "none"}, "run_times": {"this_property": ["HSE06 single point (24 atoms, 12 k-points): 36 s on 16 vCPUs (AMD EPYC).", "HSE06 DFPT permittivity and Born charges with their ground state (24 atoms, 12 k-points, further k-points of its own for the field's response): 4.4 min on 32 vCPUs (Intel Xeon).", "Together these used 2.5 vCPU-hours."]}}